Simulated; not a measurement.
{"subject": "A step of wet etching: the Ge–H bond of Ge(SiH₃)₃–H, attacked in water by water, helped by NH₃, with 3 further water molecules", "context": "The cluster is a free molecule that stands for one site of SiGe, with no lattice to hold it. The etchant is met in ammonia and the SC-1 clean. Clusters and etchants are crossed systematically, so this needn't be a workable etch, and one step's rate isn't a film's etch rate.", "cluster_smiles": "[SiH3][Ge:1]([SiH3])([SiH3])[H:2]", "etchant_smiles": "[OH2:3].N", "numbered_atoms": "1 is the centre, 2 leaves it, and 3 or an atom like it attacks. Protons on N, O, S and halogens are free to move, so the names are of the starting forms.", "total_charge": 0, "method": {"search": "A learned potential (OrbMol-v2), with a correction for the solvent that we fitted to DFT, searched at random for the complexes, intermediates and saddles, with protons passing directly or by way of the other molecules. It kept only paths on which the named etchant breaks the named bond, though a water may bind the centre too, and which leave the cluster's other bonds whole. So an attack by another of the molecules, on another bond or on a capping group may be faster. Most of that search ran on a quicker network that we taught to copy the potential, which then refined the lowest. All structures are closed shells, so no path by way of radicals, or of the solid's own electrons and holes, was searched.", "structures_and_vibrations": "B3LYP-D4 in PySCF, in a C-PCM continuum of water with SMD's radii (but at least 2 Å for metals), then converged the lowest candidates, followed each saddle downhill to both its ends by relaxations in short steps, and gave the vibrations, by differences of its forces. Its basis is def2-SVP on H to F, and def2-TZVP on heavier atoms without the main groups' f functions, with diffuse functions on N, chalcogens and halogens. Every structure, vibration and energy here is from DFT or beyond. ", "energies": "Final energies are single points by PySCF, in the def2-TZVPD basis with density fitting, in SMD's continuum of water at 25 °C, with SMD18's radii for Br and I and at least 2 Å for each metal. Elements past Kr have def2's scalar-relativistic core potentials, and there is no other relativity, no spin–orbit coupling and no counterpoise correction. The second continuum is C-PCM, with 1.2 times the van der Waals radii (1.32 Å for H, and at least 2.4 Å for metals) and no surface tensions. The values in a vacuum are on the same structures. There most ions with two or more negative charges don't bind their last electrons, which only the basis holds in. CCSD(T) is a composite estimate of its basis limit in a vacuum, with ωB97M-V's solvation energy added: Hartree–Fock in quadruple zeta, MP2's correlation extrapolated from triple and quadruple zeta (both by PySCF), and Psi4's DLPNO-CCSD(T) less its local MP2 in triple zeta, with its normal cut-offs, but for a tight one on pairs and looser ones on triples. The bases are jun-cc-pV(n+d)Z for H, B to F and Al to Cl, cc-pwCVnZ for the d block, and aug-cc-pwCVnZ less its highest diffuse shell for the heavier p block, with core potentials from Cu on. The d block's outer cores and the heavier p block's d shells are correlated, and other cores are frozen. On 14 small reactions of ours, the local approximation was 0.014 eV (0.6% of their mean size) from canonical CCSD(T) on average, and at most 0.04 eV (3%), and bound every complex a little too weakly.", "charges_and_bond_orders": "Charges, Wiberg's bond orders (both in intrinsic atomic orbitals) and frontier levels are ωB97M-V's in SMD. Atoms are numbered by their lines in that point's own structure, and angles are in degrees.", "free_energies": "A free energy adds to each method's energy the zero-point and thermal terms of a rigid rotor and harmonic oscillator, with Grimme's free-rotor entropy for soft modes, at 1 mol/L. Each state is the lowest arrangement that was found for it, with no symmetry number or entropy of conformers, so values are for one bond. Changes of conformer and of hydrogen bonds, the moves of protons away from an intermediate's centre or within the reactants' and products' complexes, and a metal's uptake of water are all taken to be fast.", "barriers_and_rates": "The barrier is the largest rise in free energy along the path, from the separate reactants, their complex, or any intermediate that is reached before that rise's top. B3LYP-D4, with estimated thermal terms, judges which minima off the path are so reached. But where such a minimum seemed deep enough to raise the barrier, and its way in lay within about 30 kJ/mol of that top, ωB97M-V at 25 °C settles it for all methods. Every method's barrier is along the path that is lowest by ωB97M-V, which needn't be its own lowest. Rates are Eyring's, with no tunnelling or recrossing. The continuum is that of pure water at 25 °C at every temperature, which is a rough stand-in for a hot or concentrated bath, and its own entropy is counted in the energy. Bringing molecules together costs a gas's entropy here, so a barrier from the separate reactants probably grows too fast with temperature, by roughly 15 kJ/mol in 100 K, and these rates give no reliable activation energy."}, "known_errors": "These calculations missed their check against measurements, in every method. On 31 measured rates of molecules in water, ωB97M-V's barriers are 13 kJ/mol (17%) off on average, which is over a hundredfold in rate. It orders 49 of 53 clearly different pairs of molecules' rates rightly, but its differences are about as far off as the measured ones are large. Against 19 etch rates of Si, Ge and their compounds, each taken as one site's barrier, it's 27 kJ/mol (30%) off, and orders only 16 of 21 clear pairs rightly, so it doesn't predict selectivities. Its 22 activation energies are 30 kJ/mol (51%) too low on average. No molecule tested an oxidation, fluoride's attack on Si, or any bond of Si or Ge but Si–O, and nothing tested HfO₂, ZrO₂, a low-k film or any III–V compound but AlN. For bonds of Ge, ωB97M-V rightly makes SiGe slower than Si in TMAH, but with a barrier 40 kJ/mol (46%) too high. That of Ge in H₂O₂ is 57 (83%) too high, which wrongly makes it slower than Si there, though it really etches far faster. Water's own path also runs in such a bath, so a barrier above water's doesn't mean that this etchant slows the step. In our own tests, three new searches in place of the one, with an earlier and less thorough way of following them up, moved 102 barriers by 4 kJ/mol (6%) on average, 13 of them by over 10, and by at most 26. Converging and vibrating the structures again in a triple-zeta basis on every atom moved 21 smaller cases' barriers by 1.2 kJ/mol (1.4%) on average, and by at most 4. The forces leave out the grid's response. Adding it, on a finer grid, moved 34 structures' free energies by 0.3 kJ/mol on average (0.4% of a typical barrier), and by at most 3.", "separate_reactants": {"about": "The zero of every level is the cluster alone at 1 mol/L, and the etchant together with its waters at 1 mol/L, each in the continuum.", "cluster": {"centre": "Ge2", "centre's_charge": -0.13, "centre's_neighbours": [{"atoms": "Ge2–H8", "group": "H, which leaves", "length_ang": 1.547, "bond_order": 0.97, "charge": -0.05}, {"atoms": "Ge2–Si1", "group": "SiH₃", "length_ang": 2.391, "bond_order": 0.99, "charge": 0.45, "angle_from_the_leaving_atom": 108}, {"atoms": "Ge2–Si3", "group": "SiH₃", "length_ang": 2.391, "bond_order": 0.99, "charge": 0.45, "angle_from_the_leaving_atom": 109}, {"atoms": "Ge2–Si4", "group": "SiH₃", "length_ang": 2.391, "bond_order": 0.99, "charge": 0.45, "angle_from_the_leaving_atom": 108}], "highest_filled_eV": -9.609, "lowest_empty_eV": 1.008}, "etchant_with_its_waters": {"molecules": "NH₃ + 4 H₂O", "highest_filled_eV": -10.638, "imaginary_modes_counted_as_real_per_cm": ["34i"]}}, "mechanism": "direct: no adduct of the new group was found to lie on the path", "lowest_path_found": [{"point": "the reactants' complex", "molecules": "GeSi₃H₁₀ + NH₃ + 4 H₂O", "free_energy_at_25_C_kJ_per_mol": {"ωB97M-V": 25.7, "PBE0-D3(BJ)": 25.4, "r²SCAN-D4": 26.3, "LC-ωPBE-D3(BJ)": 23.9, "ωB97M-V in C-PCM": 35.2}, "energy_without_thermal_terms_by_ωB97M-V_kJ_per_mol": -26.5, "centre": "Ge2", "centre's_charge": -0.13, "centre's_neighbours": [{"atoms": "Ge2–H5", "group": "H, which leaves", "length_ang": 1.54, "bond_order": 0.96, "charge": -0.05}, {"atoms": "Ge2–Si1", "group": "SiH₃", "length_ang": 2.391, "bond_order": 0.99, "charge": 0.44, "angle_from_the_leaving_atom": 110}, {"atoms": "Ge2–Si3", "group": "SiH₃", "length_ang": 2.391, "bond_order": 0.99, "charge": 0.45, "angle_from_the_leaving_atom": 108}, {"atoms": "Ge2–Si4", "group": "SiH₃", "length_ang": 2.39, "bond_order": 0.99, "charge": 0.45, "angle_from_the_leaving_atom": 109}], "imaginary_modes_counted_as_real_per_cm": ["6i"]}, {"point": "saddle 1", "what": "Between the two ends of its descents, Ge2–O6 forms, Ge2–H5 breaks and H23 moves from N7 to H5.", "unstable_mode_per_cm": "1198i", "that_mode_mostly_changes": ["H5–H23", "N7–H23"], "free_energy_at_25_C_kJ_per_mol": {"ωB97M-V": 147.7, "PBE0-D3(BJ)": 134.0, "r²SCAN-D4": 126.3, "LC-ωPBE-D3(BJ)": 144.9, "ωB97M-V in C-PCM": 155.7}, "energy_without_thermal_terms_by_ωB97M-V_kJ_per_mol": 103.1, "centre": "Ge2", "centre's_charge": 0.2, "centre's_neighbours": [{"atoms": "Ge2–H5", "group": "H₂, which leaves", "length_ang": 2.059, "bond_order": 0.25, "charge": -0.3}, {"atoms": "Ge2–Si1", "group": "SiH₃", "length_ang": 2.387, "bond_order": 0.97, "charge": 0.44, "angle_from_the_leaving_atom": 80}, {"atoms": "Ge2–Si3", "group": "SiH₃", "length_ang": 2.385, "bond_order": 0.98, "charge": 0.44, "angle_from_the_leaving_atom": 80}, {"atoms": "Ge2–Si4", "group": "SiH₃", "length_ang": 2.386, "bond_order": 0.97, "charge": 0.44, "angle_from_the_leaving_atom": 78}, {"atoms": "Ge2–O6", "group": "OH", "length_ang": 1.974, "bond_order": 0.5, "charge": -0.83, "hydrogen_bonds_accepted": 2, "angle_from_the_leaving_atom": 178}], "other_changing_bonds": [{"atoms": "H5–H23", "length_ang": 1.044, "bond_order": 0.42}, {"atoms": "N7–H23", "length_ang": 1.287, "bond_order": 0.45}]}, {"point": "the products' complex", "molecules": "GeSi₃H₁₀O + NH₃ + H₂ + 3 H₂O", "free_energy_at_25_C_kJ_per_mol": {"ωB97M-V": 36.2, "PBE0-D3(BJ)": 39.0, "r²SCAN-D4": 29.8, "LC-ωPBE-D3(BJ)": 37.0, "ωB97M-V in C-PCM": 39.3}, "energy_without_thermal_terms_by_ωB97M-V_kJ_per_mol": 6.3, "centre": "Ge2", "centre's_charge": 0.29, "centre's_neighbours": [{"atoms": "Ge2–H5", "group": "H₂, which leaves", "length_ang": 5.532, "bond_order": 0, "charge": 0.0}, {"atoms": "Ge2–Si1", "group": "SiH₃", "length_ang": 2.402, "bond_order": 0.96, "charge": 0.43}, {"atoms": "Ge2–Si3", "group": "SiH₃", "length_ang": 2.398, "bond_order": 0.97, "charge": 0.44}, {"atoms": "Ge2–Si4", "group": "SiH₃", "length_ang": 2.401, "bond_order": 0.96, "charge": 0.43}, {"atoms": "Ge2–O10", "group": "OH", "length_ang": 1.85, "bond_order": 0.72, "charge": -0.82, "hydrogen_bonds_accepted": 2}]}], "barrier": {"at_25_C_kJ_per_mol": {"ωB97M-V": 147.7, "PBE0-D3(BJ)": 134.0, "r²SCAN-D4": 126.3, "LC-ωPBE-D3(BJ)": 144.9, "ωB97M-V in C-PCM": 155.7}, "range_over_the_methods_kJ_per_mol": 29.4, "that_range_as_percent_of_ωB97M-V's_barrier": 20, "by_ωB97M-V_it_runs": "from the separate reactants to saddle 1", "its_parts_by_ωB97M-V_kJ_per_mol": {"energy_in_a_vacuum": 156.0, "the_continuum": -52.9, "zero_point_energy": -7.5, "thermal_enthalpy": 0.6, "minus_T_times_entropy": 51.6}, "the_same_rise_by_the_structures'_B3LYP-D4_kJ_per_mol": 142.5}, "rates": [{"celsius": 25, "barrier_by_ωB97M-V_kJ_per_mol": 147.7, "log10_of_the_rate_per_second_with_1_mol_per_L_of_etchant": {"ωB97M-V": -13.1, "PBE0-D3(BJ)": -10.7, "r²SCAN-D4": -9.3, "LC-ωPBE-D3(BJ)": -12.6, "ωB97M-V in C-PCM": -14.5}, "log10_of_the_dilute_rate_constant_from_the_separate_reactants_by_ωB97M-V_L_per_mol_s": -13.1}, {"celsius": 80, "barrier_by_ωB97M-V_kJ_per_mol": 157.6, "log10_of_the_rate_per_second_with_1_mol_per_L_of_etchant": {"ωB97M-V": -10.4, "PBE0-D3(BJ)": -8.4, "r²SCAN-D4": -7.3, "LC-ωPBE-D3(BJ)": -10.0, "ωB97M-V in C-PCM": -11.6}}], "net_reaction": {"about": "That bond's reaction with the neutral reagent, between separate molecules in the continuum with no explicit water, each at 1 mol/L but for water, which is pure. Against eight measured equilibria, ωB97M-V's net reactions are 28 kJ/mol (109%) too favourable for the four in which HF replaces a borate's OH, and 6 (47%) off on average for the rest.", "smiles": "O + [SiH3][GeH]([SiH3])[SiH3] >> [H][H] + [OH][Ge]([SiH3])([SiH3])[SiH3]", "free_energy_at_25_C_kJ_per_mol": {"ωB97M-V": 17.2, "PBE0-D3(BJ)": 22.4, "r²SCAN-D4": 12.1, "LC-ωPBE-D3(BJ)": 21.8, "CCSD(T)": 21.6, "ωB97M-V in C-PCM": 13.3}, "energy_without_thermal_terms_by_ωB97M-V_kJ_per_mol": 30.3}, "starts_in_the_search": 8804, "series": ["Ge–H, with H or SiH₃ on the centre, in which what changes is the number of SiH₃ groups on the centre", "Ge–H, with OH or SiH₃ on the centre, in which what changes is the number of SiH₃ groups on the centre", "Ge–H, with F or SiH₃ on the centre, in which what changes is the number of SiH₃ groups on the centre", "Ge–H, with SiH₃ or GeH₃ on the centre, in which what changes is the number of GeH₃ groups on the centre", "M–H with three M′H₃ groups, in which what changes is the elements M and M′", "Ge(SiH₃)₃–H with each etchant"], "structures_ang": {"the separate cluster": ["Si 1.517 1.681 0.146", "Ge -0.335 0.299 -0.470", "Si 0.434 -1.801 -1.315", "Si -1.781 -0.033 1.405", "H 1.044 3.000 0.644", "H 2.298 1.022 1.225", "H 2.415 1.908 -1.017", "H -1.134 1.016 -1.584", "H 1.203 -2.516 -0.263", "H -0.711 -2.656 -1.726", "H 1.320 -1.600 -2.492", "H -2.950 -0.870 1.029", "H -2.279 1.270 1.921", "H -1.041 -0.719 2.496"], "the reactants' complex": ["Si -1.863 0.605 1.709", "Ge -0.999 0.933 -0.496", "Si -0.847 3.276 -0.944", "Si -2.441 -0.134 -2.077", "H 0.413 0.326 -0.603", "O 0.624 -2.357 -2.310", "N 1.918 1.333 2.099", "O 1.872 -1.301 1.455", "O -0.136 -2.760 0.293", "O 3.009 -1.385 -1.119", "H -1.839 -0.835 2.078", "H -1.085 1.366 2.720", "H -3.273 1.074 1.756", "H -2.185 3.909 -0.809", "H -0.345 3.527 -2.321", "H 0.079 3.928 0.021", "H -2.657 -1.560 -1.720", "H -3.760 0.552 -2.079", "H -1.874 -0.064 -3.449", "H 0.706 -3.228 -2.726", "H 0.258 -2.536 -1.409", "H 1.871 -0.321 1.724", "H 1.641 1.903 1.296", "H 2.857 1.638 2.366", "H 0.515 -2.193 0.774", "H 2.338 -1.770 2.163", "H 2.674 -1.359 -0.196", "H -1.008 -2.440 0.567", "H 1.295 1.592 2.868", "H 2.242 -1.721 -1.631"], "saddle 1": ["Si -1.341 1.717 1.561", "Ge -0.464 0.476 -0.280", "Si 1.673 -0.534 0.040", "Si -0.924 1.303 -2.470", "H 0.749 2.138 -0.368", "O -1.572 -1.156 -0.227", "N 2.270 3.324 0.940", "O -1.144 -2.683 1.944", "O -0.763 -2.999 -2.013", "O -0.143 -4.666 0.188", "H -2.462 1.003 2.232", "H -1.840 3.038 1.096", "H -0.271 1.951 2.567", "H 2.325 0.063 1.236", "H 1.600 -2.005 0.235", "H 2.530 -0.260 -1.143", "H 0.322 1.303 -3.281", "H -1.436 2.697 -2.396", "H -1.938 0.474 -3.179", "H -0.453 -2.238 2.457", "H -1.325 -2.074 1.176", "H 3.198 3.310 0.508", "H 1.431 2.673 0.215", "H 1.969 4.298 1.042", "H -2.513 -0.948 -0.337", "H -1.079 -2.282 -1.397", "H -0.445 -4.042 0.884", "H 0.010 -2.622 -2.458", "H 2.333 2.900 1.871", "H -0.295 -4.162 -0.642"], "the products' complex": ["Si 0.197 -1.564 -2.737", "Ge 0.481 0.362 -1.330", "Si 2.766 0.755 -0.719", "Si -0.652 2.320 -2.138", "H -2.032 -0.973 3.414", "O 0.957 -2.122 1.491", "N -2.946 -0.605 -0.088", "O 0.208 1.724 2.229", "O 2.106 -0.151 3.169", "O -0.331 -0.069 0.275", "H 0.815 -2.749 -2.088", "H 0.845 -1.337 -4.055", "H -1.250 -1.829 -2.946", "H 2.850 1.839 0.290", "H 3.367 -0.484 -0.164", "H 3.520 1.159 -1.934", "H -2.090 2.014 -2.354", "H -0.051 2.763 -3.422", "H -0.538 3.416 -1.141", "H 1.575 -2.461 0.826", "H 0.445 -1.413 1.020", "H -3.552 0.023 0.446", "H -3.188 -1.558 0.194", "H -3.216 -0.511 -1.070", "H -0.552 1.773 2.828", "H -0.071 1.100 1.509", "H -1.617 -0.812 2.797", "H 1.795 -0.908 2.626", "H -1.323 -0.269 0.149", "H 1.483 0.567 2.923"]}, "run_times": ["search by a learned potential (OrbMol-v2) plus a model of solvation (30 atoms): 789 s on 32 vCPUs (Intel Xeon).", "convergence of saddles, with the descents to their ends, by B3LYP-D4 in C-PCM water, in PySCF (30 atoms): 1,041 s on 8 vCPUs (AMD EPYC).", "relaxation of the lowest candidates by B3LYP-D4 in C-PCM water, in PySCF, 2 runs (30 atoms): 435 to 599 s each on 8 vCPUs (AMD EPYC, Intel Xeon).", "vibrations by B3LYP-D4 in C-PCM water, in PySCF, 3 runs (30 atoms): 514 to 722 s each on 32 vCPUs (AMD EPYC).", "search by a learned potential (OrbMol-v2) plus a model of solvation, 3 runs (14 to 16 atoms): 23 to 433 s each on 16 vCPUs (AMD EPYC).", "relaxation of the lowest candidates by B3LYP-D4 in C-PCM water, in PySCF, 5 runs (2 to 16 atoms): 12 to 155 s each on 4 vCPUs (AMD EPYC).", "vibrations by B3LYP-D4 in C-PCM water, in PySCF, 2 runs (14 to 15 atoms): 105 to 193 s each on 16 vCPUs (AMD EPYC).", "vibrations by B3LYP-D4 in C-PCM water, in PySCF, 3 runs (2 to 16 atoms): 4 to 267 s each on 4 vCPUs (AMD EPYC).", "search by a learned potential (OrbMol-v2) plus a model of solvation, 2 runs (2 to 3 atoms): 10 to 13 s each on 4 vCPUs (AMD EPYC).", "def2-TZVPD single points in PySCF, in four functionals in SMD water, and in ωB97M-V also in C-PCM and a vacuum, 8 runs (2 to 30 atoms): 5 to 1,227 s each on 4 vCPUs (AMD EPYC)."]}